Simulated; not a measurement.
{"series": "Permittivity and gap: rutile TiO₂ with n times 2 Ga for Ti and 1 W for Ti, in the lowest arrangement found, stress-free", "what_changes": "the share", "about": "These values are gathered from the members' own records, and the series may have further members that aren't given here. A pair of members is compared in the methods that have both. The methods disagree on it if two put it in opposite orders, each by more than any stated margin, and it's otherwise too close to tell if one is within that margin. Signs are counted likewise. A percentage is null where the mean size is within the margin. Agreement between methods doesn't show that they're right.", "quantities": [{"quantity": "1000 over the mean static permittivity", "methods_and_checks": [{"for": ["n = 0"], "about": "DFT in VASP at 0 K, in small ordered cells, from structures that the learned potential PET-MAD proposed. Each functional has its own relaxations. A ferroelectric cell's permittivity is that of one frozen domain. So a dopant or strain that makes it more polar can lower it here, and yet raise it at room temperature, by bringing the Curie point nearer. No such permittivity has a check against measurements. Of the checks against measurements that bear on such cells, r²SCAN+rVV10 passed 1 and missed 2, as the members' records say. Undoped rutile TiO₂ is much too soft here. Its permittivity in r²SCAN+rVV10 is about 270 along a and 440 along c, against a measured 90 and 167 at room temperature, and 115 and 251 at 4 K (Samara and Peercy). So it probably turns polar too readily with strain or dopants. In PBEsol even the stress-free crystal distorts, by its vibration at (½, ½, ¼), which the real one doesn't."}, {"for": ["n = 1 in 16 formula units, Ti₁₃Ga₂WO₃₂", "n = 1 in 8 formula units, Ti₅Ga₂WO₁₆"], "about": "DFT in VASP at 0 K, in small ordered cells, from structures that the learned potential PET-MAD proposed. Each functional has its own relaxations. A ferroelectric cell's permittivity is that of one frozen domain. So a dopant or strain that makes it more polar can lower it here, and yet raise it at room temperature, by bringing the Curie point nearer. No such permittivity has a check against measurements. Of the checks against measurements that bear on such cells, r²SCAN+rVV10 passed 1 and missed 3, as the members' records say. It missed the check of changes with doping and alloying. A doped cell is one arrangement in one shape of cell, either of which can decide the sign of a change. Undoped rutile TiO₂ is much too soft here. Its permittivity in r²SCAN+rVV10 is about 270 along a and 440 along c, against a measured 90 and 167 at room temperature, and 115 and 251 at 4 K (Samara and Peercy). So it probably turns polar too readily with strain or dopants. In PBEsol even the stress-free crystal distorts, by its vibration at (½, ½, ¼), which the real one doesn't."}], "members": [{"member": "n = 0", "note": "Its own record lists a doubt.", "r²SCAN+rVV10": 3.1, "LDA": 4.1}, {"member": "n = 1 in 16 formula units, Ti₁₃Ga₂WO₃₂", "note": "By formal charges, its ions' shifts give a polarisation in µC/cm² of 2.8 in r²SCAN+rVV10, 4.5 in PBEsol and 2.3 in the LDA. Its own record lists a doubt.", "r²SCAN+rVV10": 4.3, "LDA": 5.8}, {"member": "n = 1 in 8 formula units, Ti₅Ga₂WO₁₆", "note": "As the cell repeats, its added W and Ga atoms form endless rows of sites under 4.7 Å apart. By formal charges, its ions' shifts give a polarisation in µC/cm² of 6.4 in r²SCAN+rVV10, 6.4 in PBEsol and 0 in the LDA. In the LDA a direction is too flat to resolve, so the value may be as low as 0. Its own record lists a doubt.", "r²SCAN+rVV10": 7.8, "LDA": 1.0}], "agreement": {"margin": 0.3, "all methods": {"on_each_member's_sign": {"agree": 3, "disagree": 0}, "on_each_pair's_order": {"agree": 0, "disagree": 2, "too_close_to_tell": 1}}, "LDA against r²SCAN+rVV10": {"on_each_member's_sign": {"agree": 3, "disagree": 0}, "on_each_pair's_order": {"agree": 1, "disagree": 2}, "mean_difference": -1.43, "mean_absolute_difference_as_percent_of_the_mean_size": 61.2, "mean_absolute_difference_in_changes_between_members_as_percent_of_their_mean_size": 176.6}}}, {"quantity": "the permittivity between fields of ±1 MV/cm along the most polarisable axis", "methods_and_checks": [{"for": ["n = 0"], "about": "DFT in VASP at 0 K, in small ordered cells, from structures that the learned potential PET-MAD proposed. Each functional has its own relaxations. Of the checks against measurements that bear on such cells, r²SCAN+rVV10 passed none and missed 1, as the members' records say."}, {"for": ["n = 1 in 16 formula units, Ti₁₃Ga₂WO₃₂", "n = 1 in 8 formula units, Ti₅Ga₂WO₁₆"], "about": "DFT in VASP at 0 K, in small ordered cells, from structures that the learned potential PET-MAD proposed. Each functional has its own relaxations. Of the checks against measurements that bear on such cells, r²SCAN+rVV10 passed none and missed 1, as the members' records say. A doped cell is one arrangement in one shape of cell, either of which can decide the sign of a change."}], "members": [{"member": "n = 0", "note": "Its own record lists a doubt.", "r²SCAN+rVV10": 304.0, "LDA": 272.0}, {"member": "n = 1 in 16 formula units, Ti₁₃Ga₂WO₃₂", "note": "Its own record lists a doubt.", "r²SCAN+rVV10": 163.0, "LDA": 132.0}, {"member": "n = 1 in 8 formula units, Ti₅Ga₂WO₁₆", "note": "As the cell repeats, its added W and Ga atoms form endless rows of sites under 4.7 Å apart. The field switches it in r²SCAN+rVV10. Its own record lists a doubt.", "r²SCAN+rVV10": 197.0, "LDA": 170.0}], "agreement": {"margin": 8.2, "all methods": {"on_each_member's_sign": {"agree": 3, "disagree": 0}, "on_each_pair's_order": {"agree": 2, "disagree": 1}}, "LDA against r²SCAN+rVV10": {"on_each_member's_sign": {"agree": 3, "disagree": 0}, "on_each_pair's_order": {"agree": 3, "disagree": 0}, "mean_difference": -30.0, "mean_absolute_difference_as_percent_of_the_mean_size": 13.6, "mean_absolute_difference_in_changes_between_members_as_percent_of_their_mean_size": 3.5}}}, {"quantity": "the gap, in eV", "methods_and_checks": [{"for": ["n = 0"], "about": "DFT in VASP at 0 K, in small ordered cells, from structures that the learned potential PET-MAD proposed. Each functional has its own relaxations, but for the hybrids and any G₀W₀, which are on the r²SCAN+rVV10 structures. Of the checks against measurements that bear on such cells, HSE06 passed 1 and missed none, as the members' records say."}, {"for": ["n = 1 in 16 formula units, Ti₁₃Ga₂WO₃₂", "n = 1 in 8 formula units, Ti₅Ga₂WO₁₆"], "about": "DFT in VASP at 0 K, in small ordered cells, from structures that the learned potential PET-MAD proposed. Each functional has its own relaxations, but for the hybrids and any G₀W₀, which are on the r²SCAN+rVV10 structures. Of the checks against measurements that bear on such cells, HSE06 passed 1 and missed none, as the members' records say. A doped cell is one arrangement in one shape of cell, either of which can decide the sign of a change."}], "members": [{"member": "n = 0", "note": "Its own record lists a doubt.", "r²SCAN+rVV10": 2.21, "LDA": 1.84, "HSE06": 3.4, "dielectric-dependent hybrid": 3.0, "G₀W₀": 3.56}, {"member": "n = 1 in 16 formula units, Ti₁₃Ga₂WO₃₂", "note": "Its own record lists a doubt.", "r²SCAN+rVV10": 2.27, "LDA": 1.87, "HSE06": 3.44, "dielectric-dependent hybrid": 3.14}, {"member": "n = 1 in 8 formula units, Ti₅Ga₂WO₁₆", "note": "As the cell repeats, its added W and Ga atoms form endless rows of sites under 4.7 Å apart. Its own record lists a doubt.", "r²SCAN+rVV10": 2.32, "LDA": 1.85, "HSE06": 3.41, "dielectric-dependent hybrid": 3.3}], "agreement": {"margin": 0.02, "all methods": {"on_each_member's_sign": {"agree": 3, "disagree": 0}, "on_each_pair's_order": {"agree": 1, "disagree": 1, "too_close_to_tell": 1}}, "LDA against r²SCAN+rVV10": {"on_each_member's_sign": {"agree": 3, "disagree": 0}, "on_each_pair's_order": {"agree": 1, "disagree": 0, "too_close_to_tell": 2}, "mean_difference": -0.413, "mean_absolute_difference_as_percent_of_the_mean_size": 18.2, "mean_absolute_difference_in_changes_between_members_as_percent_of_their_mean_size": 90.9}, "HSE06 against r²SCAN+rVV10": {"on_each_member's_sign": {"agree": 3, "disagree": 0}, "on_each_pair's_order": {"agree": 1, "disagree": 1, "too_close_to_tell": 1}, "mean_difference": 1.15, "mean_absolute_difference_as_percent_of_the_mean_size": 50.7, "mean_absolute_difference_in_changes_between_members_as_percent_of_their_mean_size": 90.9}, "dielectric-dependent hybrid against r²SCAN+rVV10": {"on_each_member's_sign": {"agree": 3, "disagree": 0}, "on_each_pair's_order": {"agree": 3, "disagree": 0}, "mean_difference": 0.88, "mean_absolute_difference_as_percent_of_the_mean_size": 38.8, "mean_absolute_difference_in_changes_between_members_as_percent_of_their_mean_size": 172.7}}}]}